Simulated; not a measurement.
{"formula": "Sr2ZnSi2O7", "space_group": "P-42_1m", "property": "refractive index and optical absorption", "method": {"name": "r²SCAN by independent particles, moved to HSE06's gap, without excitons, local fields, phonons or spin–orbit coupling", "program": "dft", "known_error": "In our tests on 54 crystals with direct gaps over 1.2 eV, it missed the refractive index measured below the gap by 3% on average, while Abbe numbers were about a quarter too high, and absorption near the edge was often only half the measured."}, "notes": ["The remaining notes are on the crystal's structure and ground state.", "The gap in r²SCAN is typically 20 to 30% too narrow, by our tests."], "values": {"refractive_index_at_long_wavelengths": 1.65, "electronic_permittivity": 2.73, "refractive_index_at_589_nm": 1.67, "refractive_index_at_589_nm_by_polarisation": {"across c": 1.66, "along c": 1.67}, "birefringence_at_long_wavelengths": 0.006, "birefringence_at_589_nm": 0.006, "abbe_number": 67, "onset_of_direct_absorption_at_1_per_μm_eV": 6.41, "onset_above_band_gap_eV": 0.6, "onset_of_direct_absorption_at_10_per_μm_eV": 7.4, "direct_absorption_at_589_nm_per_μm": 0, "efficiency_of_an_ideal_solar_cell_0.5_μm_thick_by_direct_absorption_percent": 0.0}, "structure": {"cell": {"a": 8.003, "c": 5.169}, "sites": [["Sr", "4e", 0.1655, 0.6655, 0.493], ["Zn", "2a", 0, 0, 0], ["Si", "4e", 0.3612, 0.8612, 0.0528], ["O", "2c", 0, 0.5, 0.8395], ["O", "4e", 0.3603, 0.8603, 0.7432], ["O", "8f", 0.0799, 0.1903, 0.8012]], "relaxed_in": "r²SCAN", "starting_structure": "a calculated one from the Materials Project"}, "ground_state": {"method": "r²SCAN", "program": "dft", "energy_above_hull_meV_per_atom": 0, "magnetic_order": "none"}, "notes_on_the_results": {"notes": ["Every transition is moved up by 1.29 eV, which makes the least direct gap 6.23 eV, as in HSE06. The band gap in HSE06 is 5.81 eV, and without phonons nothing is absorbed between the two.", "The transition across r²SCAN's least direct gap, at Γ, is forbidden or nearly so: its Kane energy 2|p|²/m is under 0.01 eV. The first transition at that point whose mean Kane energy is 1 eV or more lies 0.08 eV higher.", "Some polarisation reaches 1 per μm at 6.36 eV, and at 6.50 eV all of them do, a spread of 0.14 eV. By axis, it is first reached at 6.36 eV across c and 6.50 eV along c.", "Up to 13 eV, the mean ε₂, smoothed, has peaks of 3.2 at 10.6 eV and 3.2 at 11.3 eV.", "The onsets share the error of HSE06's gap. In our tests on crystals other than halides to which it gave 4 to 6 eV, HSE06 missed 14 measured band gaps by 0.4 eV on average, nearly always too narrow, and 28 edges of absorption by as much, either way."]}, "run_times": {"this_property": ["HSE06 single point (24 atoms, 16 k-points): 48 s on 16 vCPUs (AMD EPYC).", "r²SCAN single point with independent-particle optics, 2 runs (24 atoms, 48 k-points): 17 s (1 k-point for the optics, 66 empty bands) and 13 min (92 empty bands) on 4 vCPUs (AMD EPYC).", "Together these used 65 vCPU-minutes."]}}